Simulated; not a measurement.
{"formula": "AgInS2", "space_group": "I-42d", "property": "lattice thermal conductivity", "of": {"temperature_K": 300}, "method": {"name": "the phonons' Boltzmann equation with three-phonon, four-phonon and isotope scattering, and wave-like tunnelling between branches, on forces from r²SCAN", "program": "The DFT code, phono3py 4.13 and FourPhonon 1.3, with our own scripts for the force constants", "known_error": "In our test of r²SCAN near 300 K on 44 crystals that are bonded in three dimensions, it lay typically 13% above single crystals' measured values and 50% above polycrystals', and one in ten was off by a factor of 2."}, "notes": ["The conductivity is a mean over directions, for the perfect lattice as it is at 0 K, whether or not that survives to this temperature.", "The force constants were fitted to the forces in 140 randomly displaced supercells, with Born charges found by perturbation theory with r²SCAN.", "The strongest bonds set the cubic forces' share, which says little of a loosely held atom.", "The carriers' medians are weighted by the heat that each mode carries, and that of the free path needn't be the product of the other two. These medians follow whichever modes still carry the heat, so more scattering can raise them.", "Branches are counted from the lowest at each wavevector.", "The phonons' mesh has 1,210 wavevectors, and a listed mode's share of the heat is that of all its equivalent wavevectors together. The modes nearest Γ also stand for the longer waves that the mesh misses, so their shares, and those of the lowest frequencies, depend on the mesh. The four-phonon rates are sampled at random, so the lifetime and share of a mode that is scattered mostly that way can be far off.", "Tunnelling between branches is in the conductivity, and is left out of the shares of the heat and of the medians. Tunnelling isn't calculated again for any figure in grains, with one isotope or without four-phonon scattering.", "The grains' walls are taken to scatter every phonon.", "Wavevectors q are in the reciprocal axes of the conventional cell.", "The remaining notes are on the crystal's structure and ground state.", "r²SCAN puts Cu's and Ag's filled d levels too high, so such a compound's gap is typically 0.6 to 1.1 eV too narrow, and can close."], "values": {"conductivity_W_per_m_K": 0.95, "conductivity_by_axis_W_per_m_K": {"a": 0.93, "b": 0.93, "c": 0.99}, "isotopically_pure_conductivity_W_per_m_K": 0.95, "conductivity_in_100_nm_grains_W_per_m_K": 0.72, "lattice_thermal_diffusivity_mm2_per_s": 0.61, "isochoric_heat_capacity_MJ_per_m3_K": 1.56, "heat_carriers": {"median_free_path_nm": 18, "median_speed_km_per_s": 1.6, "median_lifetime_ps": 11, "percent_of_heat_capacity_that_carries_half_the_heat": 0.73}, "frequency_below_which_heat_is_carried_cm-1": {"50%": 25, "90%": 88}, "percent_of_heat_by_frequency_cm-1": {"0 to 20": 37, "20 to 40": 31, "40 to 60": 13, "60 to 80": 6, "80 to 100": 6, "100 to 120": 2, "over 120": 5}, "percent_of_heat_by_branch": {"1": 32, "2": 21, "3": 13, "4": 4, "5": 7, "6": 3, "7 to 24": 20}, "modes_that_carry_the_most_heat": [{"branch": 1, "at": "q = (1/11, 0, 0)", "equivalent_wavevectors": 4, "frequency_cm-1": 9, "speed_km_per_s": 1.8, "lifetime_ps": 170, "percent_of_heat": 7.4}, {"branch": 3, "at": "q = (0, 0, 1/5)", "equivalent_wavevectors": 2, "frequency_cm-1": 22, "speed_km_per_s": 3.6, "lifetime_ps": 40, "percent_of_heat": 4.5}, {"branch": 1, "at": "q = (1/11, 0, 1/5)", "equivalent_wavevectors": 8, "frequency_cm-1": 10, "speed_km_per_s": 1.3, "lifetime_ps": 88, "percent_of_heat": 3.9}, {"branch": 2, "at": "q = (1/11, 0, 0)", "equivalent_wavevectors": 4, "frequency_cm-1": 10, "speed_km_per_s": 1.9, "lifetime_ps": 72, "percent_of_heat": 3.5}, {"branch": 3, "at": "q = (1/11, 0, 0)", "equivalent_wavevectors": 4, "frequency_cm-1": 20, "speed_km_per_s": 3.8, "lifetime_ps": 17, "percent_of_heat": 3.5}, {"branch": 2, "at": "q = (1/11, 0, 1/5)", "equivalent_wavevectors": 8, "frequency_cm-1": 18, "speed_km_per_s": 2.0, "lifetime_ps": 27, "percent_of_heat": 2.9}, {"branch": 1, "at": "q = (1/11, 1/11, 1/5)", "equivalent_wavevectors": 8, "frequency_cm-1": 14, "speed_km_per_s": 1.4, "lifetime_ps": 56, "percent_of_heat": 2.4}, {"branch": 1, "at": "q = (2/11, 1/11, 1/5)", "equivalent_wavevectors": 16, "frequency_cm-1": 19, "speed_km_per_s": 1.6, "lifetime_ps": 18, "percent_of_heat": 1.9}], "heat_capacity_weighted_anharmonic_linewidth_percent_of_frequency": 3.1, "that_linewidth_without_four_phonon_scattering_percent": 1.7, "cubic_forces_at_classical_thermal_displacements_percent_of_harmonic": 24, "four_phonon_percent_of_heat_carrying_phonons_scattering": 39, "tunnelling_percent_of_conductivity": 11}, "structure": {"cell": {"a": 5.898, "c": 11.327}, "sites": [["Ag", "4a", 0, 0, 0], ["In", "4b", 0, 0, 0.5], ["S", "8d", 0.2619, 0.25, 0.125]], "relaxed_in": "r²SCAN", "starting_structure": "a measured one from the Crystallography Open Database"}, "ground_state": {"method": "r²SCAN", "program": "dft", "energy_above_hull_meV_per_atom": 0, "magnetic_order": "none"}, "notes_on_the_results": {"notes": ["The conductivity would be 79% higher without four-phonon scattering, and 1% lower in the relaxation-time approximation. The rise without four-phonon scattering is more than those collisions' share suggests, partly since it rests on modes with little other scattering, which are sampled coarsely.", "Our own correction for the longest sound waves, which phono3py's mesh samples poorly, gives 13% of the conductivity.", "A separate calculation of its harmonic spectrum, by frozen waves, found no imaginary mode at its own wavevectors."]}, "run_times": {"this_property": ["Drawing of randomly displaced supercells: 2 s on 4 vCPUs (AMD EPYC).", "r²SCAN single point, 76 runs: from 7 s (32 atoms, 12 k-points) to 47 s (40 atoms, 9 k-points) on 16 vCPUs, summing to 21 min.", "r²SCAN single point, 68 runs: from 12 s (24 atoms, 9 k-points) to 63 s (40 atoms, 6 k-points) on 4 vCPUs (AMD EPYC), summing to 34 min.", "r²SCAN DFPT permittivity and Born charges with their ground state, 2 runs (8 atoms): 4.0 min (147 k-points, 256-point k-mesh for the field's response in a reduced basis) and 16 min (432 k-points, 1,344-point k-mesh for the field's response in a reduced basis) on 16 vCPUs.", "phono3py and FourPhonon, phonon Boltzmann transport with three-phonon scattering and randomly sampled four-phonon processes, after a fit of force constants to given forces (8 atoms, 1,210 three-phonon q-points): 2.2 min on 16 vCPUs (Intel Xeon).", "Together these used 14 vCPU-hours."]}}